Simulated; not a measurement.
{"formula": "CsCeO(AsO4)", "space_group": "C2/c", "property": "band gap", "method": {"name": "HSE06, without phonons or spin–orbit coupling, but for the values that name the coupling", "program": "dft", "known_error": "In our three tests on gaps that end in an empty f level, HSE06 without spin–orbit coupling lay 0 to 1.1 eV above the measured optical gap."}, "notes": ["The change that spin–orbit coupling makes to the gap is from HSE06 made self-consistent with it.", "Coordinates of k are in the reciprocal axes of the conventional cell."], "structure": {"cell": {"a": 7.643, "b": 10.312, "c": 8.081, "beta": 115.36}, "sites": [["Cs", "4e", 0, 0.3372, 0.25], ["Ce", "4a", 0, 0, 0], ["As", "4e", 0, 0.6933, 0.25], ["O", "4e", 0, 0.0539, 0.25], ["O", "8f", 0.0746, 0.2103, 0.6216], ["O", "8f", 0.1851, 0.4036, 0.8862]], "relaxed_in": "r²SCAN", "starting_structure": "a calculated one from the Alexandria database"}, "values": {"band_gap_eV": 3.82, "gap_type": "direct", "valence_top_at": "zone-boundary point k = (0.5, 0.5, 0)", "conduction_bottom_at": "zone-boundary point k = (0.5, 0.5, 0)", "least_direct_gap_eV": 3.82, "band_gap_with_spin_orbit_eV": 3.71, "least_direct_gap_with_spin_orbit_eV": 3.71}, "ground_state": {"method": "r²SCAN", "program": "dft", "energy_above_hull_meV_per_atom": 54, "band_gap_eV": 2.18, "magnetic_order": "none"}, "notes_on_the_results": {"notes": ["The valence bands are as high at the zone-boundary point k = (0, 1, 0), to within 0.01 eV.", "The conduction bands are as low at Γ, to within 0.01 eV."]}, "run_times": {"this_property": ["HSE06 single point with band energies, 2 runs (16 atoms): 1.8 min (18 k-points, bands at 6 k-points) and 2.0 min (45 k-points, bands at 7 k-points) on 16 vCPUs (Intel Xeon).", "r²SCAN+SOC single point with band energies (16 atoms, 3×3×3 k-mesh, with a search for the band edges over many further k-points): 10 s on 16 vCPUs (AMD EPYC).", "HSE06+SOC single point with band energies (16 atoms, 18 k-points, bands at 3 k-points): 5.4 min on 16 vCPUs (Intel Xeon).", "Together these used 2.5 vCPU-hours."]}}